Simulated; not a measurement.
{"material": "amorphous Fe₈₁B₁₀P₉", "nominal_atomic_percent": {"B": 10.0, "Fe": 81.0, "P": 9.0}, "how_its_cells_were_made": "The learned potential PET-OMat-S 1.0 cooled 4 melts of about 100 atoms (starting temperature 2300 to 2600 K) at 64 to 73 K/ps, with its pressure corrected to DFT's, to 45% of their starting temperature, and then to 300 K in a few ps. VASP, in r²SCAN at one k-point, with collinear spin from a ferromagnetic start, then relaxed each glass's atoms and volume at 0 K. So fast a quench leaves more disorder than a real glass has, and the composition may really crystallise or unmix.", "cell": "Number 4 of 4. One cell's values scatter about the glass's.", "atoms_in_the_cell": {"B": 11, "Fe": 83, "P": 9}, "structure": {"method": "A learned potential's quench, relaxed in r²SCAN by VASP.", "cubic_cell_side_angstrom": 10.483, "positions_angstrom": {"B": [[4.29, 3.83, 1.46], [1.47, 0.28, 4.99], [8.48, 6.9, 4.56], [3.48, 7.8, 2.54], [6.54, 8.9, 2.51], [6.35, 6.03, 7.23], [9.42, 8.5, 1.03], [1.16, 3.16, 3.51], [8.74, 10.26, 4.56], [9.06, 9.36, 7.71], [2.49, 2.34, 7.37]], "Fe": [[9.65, 7.59, 2.98], [1.75, 1.18, 2.88], [5.03, 6.97, 3.75], [8.09, 1.4, 1.34], [8.23, 1.77, 5.52], [5.78, 2.28, 2.09], [3.96, 3.18, 6.11], [9.8, 6.22, 0.98], [2.3, 0.38, 7.07], [3.46, 3.02, 3.39], [6.01, 1.46, 6.68], [2.06, 2.13, 9.43], [8.73, 5.68, 6.35], [8.75, 3.46, 7.38], [2.46, 4.28, 7.76], [7.89, 7.58, 7.38], [5.9, 4.63, 2.7], [3.2, 4.35, 10.21], [1.44, 6.14, 9.1], [5.75, 3.32, 10.42], [9.91, 1.38, 3.55], [0.44, 3.9, 9.76], [5.44, 5.57, 0.53], [0.34, 10.26, 8.45], [0.35, 4.92, 7.06], [5.84, 7.93, 6.39], [6.26, 0.92, 9.82], [10.14, 3.65, 4.96], [0.21, 6.57, 5.05], [9.35, 5.62, 9.0], [8.84, 5.21, 3.42], [0.02, 7.57, 7.67], [4.78, 9.28, 3.5], [9.0, 7.97, 9.49], [6.7, 6.01, 5.09], [0.16, 9.47, 4.0], [8.63, 2.76, 9.87], [7.23, 8.53, 4.41], [8.47, 9.71, 2.46], [5.64, 10.41, 1.39], [2.58, 7.02, 4.38], [7.82, 4.32, 1.13], [4.88, 8.93, 9.82], [9.3, 8.44, 5.67], [7.06, 9.5, 8.6], [4.64, 5.1, 8.47], [9.04, 10.25, 10.22], [6.25, 4.04, 6.72], [7.35, 6.9, 2.5], [7.09, 4.93, 8.89], [2.46, 9.41, 3.67], [0.37, 9.94, 1.7], [3.7, 1.92, 0.79], [8.53, 1.03, 8.1], [4.32, 5.96, 6.23], [0.36, 2.34, 7.68], [3.13, 9.48, 1.25], [5.84, 2.88, 4.57], [1.3, 8.87, 6.06], [7.6, 10.04, 6.31], [0.78, 8.12, 10.45], [5.15, 7.79, 1.41], [3.62, 8.63, 5.96], [10.15, 0.37, 6.15], [9.96, 3.36, 2.01], [0.83, 5.24, 3.04], [3.39, 5.59, 2.28], [4.35, 2.43, 8.46], [3.64, 0.82, 5.06], [2.39, 8.76, 8.6], [7.9, 2.89, 3.19], [3.67, 0.35, 9.59], [2.08, 4.68, 5.05], [2.16, 6.66, 6.85], [6.17, 7.16, 9.11], [7.21, 8.82, 0.51], [3.26, 7.04, 0.13], [6.87, 0.55, 3.73], [1.45, 7.57, 2.27], [1.91, 3.4, 1.51], [1.64, 2.28, 5.39], [0.11, 1.61, 0.44], [4.78, 10.09, 7.65]], "P": [[6.79, 2.67, 8.45], [7.85, 3.97, 5.13], [1.6, 10.44, 10.33], [5.51, 10.01, 5.47], [4.01, 0.77, 2.77], [4.14, 7.47, 8.02], [4.4, 4.81, 4.4], [7.63, 6.42, 0.19], [1.49, 5.6, 0.83]]}}, "density": {"method": "The volume that VASP's r²SCAN gave after the learned potential's quench.", "known_error": "Against 31 measured amorphous metals it was 3% high on average, and its root-mean-square error in a change was 9%.", "g_per_cm3": 7.25}}